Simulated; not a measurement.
{"series": "decomposition of an adsorbed fragment, as the site changes (reaction: SiH₂CH₃* → SiH(CH₃)* + H*; crystal: Si; face: (001)-2×1; cover of the other sites: none; other atom's group: H)", "what_changes": "the site", "about": "These values are gathered from the members' own records, and the series may have further members that aren't given here. A pair of members is compared in the methods that have both. The methods disagree on it if two put it in opposite orders, each by more than any stated margin, and it's otherwise too close to tell if one is within that margin. Signs are counted likewise. A percentage is null where the mean size is within the margin. Agreement between methods doesn't show that they're right.", "quantities": [{"quantity": "the reaction energy, in eV", "methods_and_checks": ["Plane-wave PAW DFT on slabs in the DFT code, with no zero-point terms. A learned potential proposed the structures, r²SCAN+rVV10 converged them, and any other method is a single point on those. This sort of step missed our check against measurements. Against a barrier that we estimated from the measured lifetime of SiH₃ on Si(001) and an assumed prefactor, with zero-point terms added and the lowest of our mechanisms, r²SCAN+rVV10 was 0.34 eV too low (36% of its size). On the same structures the error was 0.34 eV (37%) in HSE06-D3(BJ), 0.53 eV (56%) in rev-vdW-DF2, 0.40 eV (43%) in RPBE. RPBE has no dispersion term, so can put a state that dispersion binds, as it does a large adsorbed molecule, far too high. The methods' agreement is therefore also counted without it."], "members": [{"member": "at neighbouring atoms of two dimers in one row (Si–SiH₂CH₃ and Si–H)", "note": "Its own record lists a doubt. In one of its states a bare dimer is flat, and the methods disagree on what that costs.", "r²SCAN+rVV10": -0.9, "HSE06-D3(BJ)": -0.8, "rev-vdW-DF2": -0.63, "RPBE": -0.51}, {"member": "at the two atoms of one dimer (Si–SiH₂CH₃ and Si–H)", "note": "Its own record lists a doubt. In one of its states a bare dimer is flat, and the methods disagree on what that costs.", "r²SCAN+rVV10": -0.88, "HSE06-D3(BJ)": -0.8, "rev-vdW-DF2": -0.73, "RPBE": -0.76}], "agreement": {"margin": 0.03, "all methods but RPBE": {"on_each_member's_sign": {"agree": 2, "disagree": 0}, "on_each_pair's_order": {"agree": 0, "disagree": 0, "too_close_to_tell": 1}}, "all methods": {"on_each_member's_sign": {"agree": 2, "disagree": 0}, "on_each_pair's_order": {"agree": 0, "disagree": 0, "too_close_to_tell": 1}}, "HSE06-D3(BJ) against r²SCAN+rVV10": {"on_each_member's_sign": {"agree": 2, "disagree": 0}, "on_each_pair's_order": {"agree": 0, "disagree": 0, "too_close_to_tell": 1}, "mean_difference": 0.09, "mean_absolute_difference_as_percent_of_the_mean_size": 10.1, "mean_absolute_difference_in_changes_between_members_as_percent_of_their_mean_size": null}, "rev-vdW-DF2 against r²SCAN+rVV10": {"on_each_member's_sign": {"agree": 2, "disagree": 0}, "on_each_pair's_order": {"agree": 0, "disagree": 0, "too_close_to_tell": 1}, "mean_difference": 0.21, "mean_absolute_difference_as_percent_of_the_mean_size": 23.6, "mean_absolute_difference_in_changes_between_members_as_percent_of_their_mean_size": null}, "RPBE against r²SCAN+rVV10": {"on_each_member's_sign": {"agree": 2, "disagree": 0}, "on_each_pair's_order": {"agree": 0, "disagree": 0, "too_close_to_tell": 1}, "mean_difference": 0.255, "mean_absolute_difference_as_percent_of_the_mean_size": 28.7, "mean_absolute_difference_in_changes_between_members_as_percent_of_their_mean_size": null}}}]}